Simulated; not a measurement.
{"formula": "C13H11N3O2", "space_group": "P-1", "property": "refractive index and optical absorption", "method": {"name": "r²SCAN+rVV10 by independent particles, moved to HSE06's gap, without excitons, local fields, phonons or spin–orbit coupling", "program": "dft", "known_error": "In our tests on three crystals of molecules or rare-gas atoms the refractive index was 6 to 9% too high, partly because their relaxed cells are denser than the measured ones."}, "notes": ["Local fields, which are strong in a molecule or a molecular ion, would lower the index most along its bonds, and can halve the birefringence, though they hardly changed a carbonate's.", "The onsets rest on HSE06's gap, which is too narrow in such crystals, and leave out excitons, which lower a real edge and so take back much of that error, or reverse it. In our two tests, that gap lay 0.3 and 0.4 eV above the measured edge of absorption.", "Coordinates of k are in the reciprocal axes of the conventional cell.", "The remaining notes are on the crystal's structure and ground state.", "In a crystal of molecules, the gap in r²SCAN+rVV10 was typically 35 to 45% narrower than by G₀W₀ in our tests."], "structure": {"cell": {"a": 7.524, "b": 8.512, "c": 9.322, "alpha": 67.9, "beta": 76.64, "gamma": 86.52}, "sites": [["C", "2i", 0.0385, 0.0652, 0.2028], ["C", "2i", 0.0494, 0.219, 0.6089], ["C", "2i", 0.0713, 0.0378, 0.6574], ["C", "2i", 0.1603, 0.996, 0.1049], ["C", "2i", 0.1631, 0.816, 0.1569], ["C", "2i", 0.2096, 0.9626, 0.5635], ["C", "2i", 0.2694, 0.0988, 0.9581], ["C", "2i", 0.2769, 0.7467, 0.0514], ["C", "2i", 0.2778, 0.569, 0.0908], ["C", "2i", 0.3385, 0.5242, 0.6823], ["C", "2i", 0.3473, 0.7035, 0.5634], ["C", "2i", 0.38, 0.0278, 0.8602], ["C", "2i", 0.3837, 0.8515, 0.907], ["H", "2i", 0.0308, 0.2017, 0.1656], ["H", "2i", 0.1123, 0.449, 0.4246], ["H", "2i", 0.2018, 0.4681, 0.7118], ["H", "2i", 0.217, 0.2742, 0.3914], ["H", "2i", 0.2642, 0.2351, 0.9254], ["H", "2i", 0.3105, 0.7105, 0.4543], ["H", "2i", 0.3726, 0.5214, 0.7908], ["H", "2i", 0.4358, 0.447, 0.6333], ["H", "2i", 0.4656, 0.1052, 0.7476], ["H", "2i", 0.4721, 0.7952, 0.8312], ["H", "2i", 0.481, 0.7654, 0.5333], ["O", "2i", 0.2136, 0.7947, 0.6382], ["O", "2i", 0.3107, 0.0404, 0.4353], ["N", "2i", 0.0642, 0.7125, 0.2985], ["N", "2i", 0.1447, 0.3247, 0.4686], ["N", "2i", 0.2794, 0.4245, 0.1183]], "relaxed_in": "r²SCAN+rVV10", "starting_structure": "a measured one from the Crystallography Open Database"}, "values": {"refractive_index_at_long_wavelengths": 1.88, "electronic_permittivity": 3.54, "refractive_index_at_589_nm": 2.0, "refractive_index_at_589_nm_by_polarisation": {"at 30° from a": 1.53, "perpendicular to the ac plane": 2.08, "at 44° from c": 2.3}, "birefringence_at_long_wavelengths": 0.604, "birefringence_at_589_nm": 0.773, "abbe_number": 7.9, "onset_of_direct_absorption_at_1_per_μm_eV": 2.97, "onset_above_band_gap_eV": 0.16, "onset_of_direct_absorption_at_10_per_μm_eV": 3.02, "direct_absorption_at_589_nm_per_μm": 0, "efficiency_of_an_ideal_solar_cell_0.5_μm_thick_by_direct_absorption_percent": 4.7}, "ground_state": {"method": "r²SCAN+rVV10", "program": "dft", "energy_above_hull_meV_per_atom": 202, "magnetic_order": "none"}, "notes_on_the_results": {"notes": ["Every transition is moved up by 0.67 eV, which makes the least direct gap 2.97 eV, as in HSE06. The band gap in HSE06 is 2.81 eV, and without phonons nothing is absorbed between the two.", "The transition across r²SCAN+rVV10's least direct gap, at a point near k = (−0.2, 0.43, 0.4), is weak: its Kane energy 2|p|²/m is 0.24 eV, as a mean over polarisations. The first transition at that point whose mean Kane energy is 1 eV or more lies 0.75 eV higher. But absorption is strong just above that gap, so the transition across the least direct gap doesn't describe the edge.", "Some polarisation reaches 1 per μm at 2.97 eV, and at 3.81 eV all of them do, a spread of 0.84 eV. The first polarisation lies at 52° from c and the last at 34° from a, 85° apart.", "Up to 10 eV, the mean ε₂, smoothed by 0.1 eV, has 8 peaks, of which the lowest in energy and the most prominent are 1.9 at 3.3 eV, 3.4 at 3.8 eV, 5.6 at 5.2 eV and 2.5 at 8.9 eV.", "Sunlight (AM1.5G) offers 3.0 mA/cm² above the band gap of 2.81 eV, of which a film 500 nm thick on a mirror, with no reflection at its front, absorbs 2.0 by direct transitions. With only the radiative loss of a perfect absorber with that gap, a film's efficiency would be 4.7%.", "The remaining notes are on the crystal's structure and ground state.", "Its volume ends 7% smaller than in the measured structure from which it began. The calculation leaves out thermal and zero-point expansion."]}, "run_times": {"this_property": ["HSE06 single point with band energies (58 atoms, 18 k-points, bands at 7 k-points): 33 s on 32 vCPUs (Intel Xeon).", "r²SCAN+rVV10 single point with independent-particle optics (58 atoms, 36 k-points, 225 bands, k·p interpolation between the k-points): 39 s on 16 vCPUs (AMD EPYC).", "r²SCAN+rVV10 single point with independent-particle optics (58 atoms, 36 k-points, 1 k-point for the optics, 74 empty bands): 27 s on 16 vCPUs (AMD EPYC).", "Together these used 35 vCPU-minutes."]}}